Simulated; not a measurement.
{"fragment": "Co(CH3CH(CH3)NC(CH3)NC(CH3)CH3)(iPr-amd)", "formula": "CoC16H33N4", "abbreviations": {"iPr-amd": "N,N'-diisopropylacetamidinate, C8H17N2"}, "face": "CoSi(100)", "about": "Part of a network of reactions for the thermal atomic layer deposition of CoSi on itself. The slab was cut from the crystal at rev-vdW-DF2's lattice (a = 4.419 Å), and is 7.5 Å thick, with its lowest 50% of atoms held and Co and Si outermost. In rev-vdW-DF2 it had the lowest surface energy, by only 1 to 3%, of 29 endings of 6 low-index faces that aren't polar, each in its smallest cell, at chemical potentials midway between those of the film's equilibria with its two neighbouring solids. In rev-vdW-DF2's tests of this slab with Cl, CO and an adatom, a finer k-mesh than the energies' moved an energy of adsorption by up to 0.008 eV (0.5%), a wider cell (where the site was the same) by 0.005 eV (0.3%), and more held layers by 0.01 eV (0.7%), where the percentages are of those energies' mean size. The clean slab has no moment in rev-vdW-DF2, but r²SCAN+rVV10 has a magnetic state that is 20 meV an atom lower, which isn't used.", "method": "Plane-wave PAW DFT. rev-vdW-DF2 made the structures and vibrations, from starts that learned potentials proposed, and r²SCAN+rVV10, optB88-vdW and RPBE are single points on those structures. optB88-vdW is close kin to rev-vdW-DF2, so their agreement shows little, and RPBE has no dispersion, so it binds large fragments too weakly. A star marks what is adsorbed. Each fragment is alone in its cell on a clean face, where a film that grows is crowded and rough. Energies are electronic, with no zero-point energy unless they say so. The slab is Co64Si64, with its lowest 64 atoms held, in a cell of 1.56 nm² by 25 Å, with a dipole correction. Its k-mesh is 2×2 shifted for structures and 2×2 shifted for energies, which are extrapolated from a Gaussian smearing of 0.2 eV. Each energy had a search for lower electronic states. rev-vdW-DF2's also tested for a magnet, and the other methods have spin only where it found one. Free molecules and solids were relaxed in rev-vdW-DF2 too, in cells and meshes of their own, and each method has one cutoff for them and the slab. Atoms count as bonded within 1.22 times the sum of their covalent radii plus 0.1 Å, and hollows of different stacking aren't told apart. Wavenumbers are with the slab held still, so by the reduced mass the stretch of a bond to one of its atoms is too low, by up to about half where that atom is much the lighter.", "search": "The learned potential PET-MAD relaxed 112 starts, which were made by docking it at random sites. It then tried 96 changes to the lowest. Another learned potential relaxed 144 more starts. DFT relaxed 3 of the proposed structures.", "known_errors": ["Against 9 binding energies of H, O and small molecules on Ru, Rh and Ir, derived from measurements, the mean absolute error was 0.33 eV (29% of the mean size) in rev-vdW-DF2, 0.49 (43%) in r²SCAN+rVV10, 0.33 (29%) in optB88-vdW and 0.29 (25%) in RPBE. In rev-vdW-DF2, all of them were too strong. RPBE's error is mostly that of NH₃ and two alkanes, which it binds too weakly or not at all. In rev-vdW-DF2, 7 differences between them of over 0.2 eV (0.61 on average) were 25% off, and 100% had the right sign. So rev-vdW-DF2 missed our pass mark (0.2 eV and 25%, with differences under 50% off and 85% right in sign). Trends between faces are barely tested. No measured case had a halogen, a precursor or a large ligand, or was on Mo or a compound.", "In all 26 whole reactions that were checked against tabulated enthalpies (of metal halides, carbonyls and RuO₄), all four methods put the way from the gaseous precursor to the film too far uphill, by a mean 1.6 to 1.9 eV a molecule (47% to 57% of the mean size). Their spread doesn't show this error, and how it's shared among the steps is unknown.", "A random 75 early fragments were searched again, about three times as hard and from another seed. In rev-vdW-DF2 that found a state over 0.1 eV lower (3% of a mean formation energy) in 6 of them, by at most 0.8 eV. The larger ones among them had had about 50 to 65 starts on PET-MAD, where later ones have 112."], "first_starts_that_became_something_else_on_PET-MAD": {"Co(CH3CH(CH3)NC(CH3)NC(CH3)CH3)* + iPr-amd*": 2}, "formation_energy_eV": {"reaction": "Co(solid) + 16 CH4(g) + 4 NH3(g) → Co(CH3CH(CH3)NC(CH3)NC(CH3)CH3)(iPr-amd)* + 21.5 H2(g)", "rev-vdW-DF2": 11.54, "r²SCAN+rVV10": 13.31, "optB88-vdW": 11.12, "RPBE": 19.04, "range": "7.92 eV, 58% of their mean size (2.19 eV without RPBE)", "signs": "agree"}, "in_rev-vdW-DF2": {"bonded": "Co to 2 Co and 2 Si; C to 1 Co; N to 1 Co (×2); N to 1 Si", "bonds_to_the_slab_Å": {"Co1–Si(s)": [2.2, 2.24], "Co1–Co(s)": [2.55, 2.67], "C6–Co(s)": [2.09], "N11–Co(s)": [1.91], "N17–Si(s)": [1.94], "N44–Co(s)": [2.03]}, "own_bonds_Å": {"C2–C6": 1.5, "C6–C7": 1.51, "Co1–N11": 1.92, "C6–N11": 1.41, "N11–C12": 1.4, "C12–C13": 1.5, "C12–N17": 1.31, "N17–C18": 1.48, "C18–C20": 1.53, "C18–C24": 1.53, "C28–C32": 1.53, "Co1–N33": 1.94, "C32–N33": 1.35, "N33–C34": 1.49, "C34–C36": 1.54, "C34–C40": 1.52, "C32–N44": 1.35, "N44–C45": 1.5, "C45–C47": 1.54, "C45–C51": 1.52}, "bader_charge_e": -1.06, "bader_charges_e": {"Co1": 0.14, "C2": 0.02, "C6": 0.27, "C7": 0.0, "N11": -1.09, "C12": 0.95, "C13": 0.03, "N17": -1.34, "C18": 0.32, "C20": 0.01, "C24": 0.02, "C28": 0.01, "C32": 0.94, "N33": -1.08, "C34": 0.35, "C36": -0.01, "C40": 0.01, "N44": -1.04, "C45": 0.33, "C47": 0.0, "C51": -0.01}, "work_function_eV": {"clean": 4.79, "with_it": 3.17}, "d_band_centre_of_the_bonded_atoms_when_clean_eV": -1.15, "largest_move_of_a_slab_atom_Å": 0.41, "structure_Å": "Co1 0.00 0.00 1.29; C2 1.98 2.69 2.59; H3 2.66 3.51 2.34; H4 1.00 2.92 2.15; H5 1.89 2.67 3.69; C6 2.57 1.39 2.12; C7 3.96 1.19 2.69; H8 4.44 0.26 2.36; H9 4.61 2.03 2.36; H10 3.94 1.23 3.80; N11 1.77 0.23 2.00; C12 2.19 -0.91 2.68; C13 1.92 -0.86 4.16; H14 1.68 0.17 4.44; H15 2.78 -1.21 4.75; H16 1.05 -1.49 4.41; N17 2.79 -1.87 2.02; C18 3.34 -3.10 2.64; H19 3.39 -3.81 1.81; C20 4.77 -2.84 3.11; H21 4.81 -2.10 3.93; H22 5.39 -2.46 2.27; H23 5.22 -3.78 3.46; C24 2.46 -3.75 3.71; H25 1.40 -3.62 3.49; H26 2.66 -3.38 4.73; H27 2.67 -4.83 3.71; C28 -2.50 -1.64 4.35; H29 -1.93 -1.19 5.17; H30 -2.76 -2.66 4.65; H31 -3.45 -1.10 4.27; C32 -1.72 -1.55 3.03; N33 -1.38 -0.31 2.62; C34 -2.09 0.81 3.28; H35 -2.21 0.57 4.34; C36 -3.51 1.02 2.71; H37 -4.09 0.09 2.68; H38 -3.41 1.43 1.67; H39 -4.07 1.77 3.28; C40 -1.33 2.13 3.29; H41 -1.23 2.56 2.28; H42 -0.33 2.00 3.72; H43 -1.87 2.86 3.90; N44 -1.38 -2.65 2.33; C45 -1.70 -3.94 3.04; H46 -1.48 -3.75 4.11; C47 -3.18 -4.34 2.90; H48 -3.87 -3.49 3.03; H49 -3.43 -5.13 3.63; H50 -3.36 -4.75 1.89; C51 -0.84 -5.15 2.71; H52 -1.18 -5.67 1.80; H53 0.22 -4.91 2.60; H54 -0.94 -5.88 3.53; Co(s) -1.60 0.04 -0.85; Si(s) 0.52 -0.98 -0.66; Si(s) -0.07 1.77 -0.01; Co(s) 2.20 0.67 0.19; Si(s) 3.19 -1.54 0.15; Co(s) -1.02 -2.54 0.33"}, "doubts": ["Some of these results are doubtful; see the notes after them."], "notes_on_the_results": {"doubts": ["In DFT 2 of its 3 starts didn't stay whole, and the lowest of those became Co(iPr-amd)* + CH3CH(CH3)NC(CH3)NC(CH3)CH3*, so this minimum may be a high and short-lived one, whose energy is no guide to how strongly the face binds it."]}, "run_times": ["a search for a fragment's poses with the learned potential PET-MAD (182 atoms): 2,271 s on 16 vCPUs (Intel Xeon).", "relaxations with a learned potential, and not DFT (182 atoms): 55 s on one shared H100.", "rev-vdW-DF2 relaxation of a slab, 4 runs (128 to 182 atoms): 64 to 7,164 s each on 16 vCPUs (AMD EPYC, Intel Xeon).", "rev-vdW-DF2 single point on a slab, with a search for lower electronic states, 3 runs (128 to 182 atoms): 55 to 2,502 s each on 16 vCPUs (AMD EPYC, Intel Xeon).", "r²SCAN+rVV10 single point on a slab, with a search for lower electronic states, 2 runs (128 to 182 atoms): 196 to 448 s each on 16 vCPUs (AMD EPYC, Intel Xeon).", "optB88-vdW single point on a slab, with a search for lower electronic states, 2 runs (128 to 182 atoms): 63 to 67 s each on 16 vCPUs (AMD EPYC).", "RPBE single point on a slab, with a search for lower electronic states, 2 runs (128 to 182 atoms): 44 to 96 s each on 16 vCPUs (AMD EPYC, Intel Xeon).", "rev-vdW-DF2 force constants of an adsorbate by finite differences in the DFT code, 9 runs (182 atoms): 1,108 to 4,900 s each on 16 vCPUs (AMD EPYC, Intel Xeon)."]}